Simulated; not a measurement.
{"title": "The residual resistivity of OsSi (CsCl type) with Si on sites of Os, 6.1 for each 100 of all its sites, which is 12% of its Os sites", "composition, at.%": {"Si": 56.1, "Os": 43.9}, "the perfect crystal": "OsSi (CsCl type), Pm-3m (221)", "series": ["The residual resistivity of OsSi (CsCl type) with Si on sites of Os", "The residual resistivity of OsSi (CsCl type) with defects, about 6 for each 100 of all the crystal's sites", "The residual resistivity of silicides with Si on sites of the other element, about 6 for each 100 of all the crystal's sites"], "method": "The Kubo–Greenwood formula, summed by our own script on the levels and velocities of plane-wave PAW DFT in VASP 6.6.1, in r²SCAN, PBEsol and LDA, all on structures that PBEsol relaxed at 400 eV on 2×2×2 k-points. Each method has one self-consistent run on each cell, on 8 other inequivalent k-points, at 400 eV, with a Gaussian smearing of 0.1 eV and the PBE PAW datasets Si and Os. The runs have no spin, and no moments were tried. A periodic cell conducts perfectly by itself, so each one's conductivity, as a mean over directions, was summed with an added scattering rate η of 0.1 to 0.5 eV (a Lorentzian's half width), and fitted to 1/(ρ + aη) + cη. The result is the cells' mean ρ, and the extrapolation is our own. The atoms are at rest, so it leaves out phonons, as well as grain boundaries, surfaces, spin–orbit coupling and localisation beyond the cell.", "structures found by": "Three supercells of different shapes each had 106 Si and 106 Os sites. In each, 13 random Os atoms were replaced by Si. Each cell was shaken and relaxed on the learned potential PET-MAD, and PBEsol then relaxed its atoms and its cell. The disorder is frozen in, and wasn't annealed. We didn't calculate whether the crystal would hold so much, or would hold it in this form, so a real film may instead have other defects, clusters or a second phase.", "our tests": "We compared about 680 of our results with about 3 defects for each 100 sites, in PBEsol, with the dilute limit by another method and program, which they needn't match exactly. In hosts with ample carriers, about 530 defects with no spin gave a median of 0.99 times that limit, with four fifths between 0.78 and 1.22 times, and all between 0.3 and 2.5. Another 70 weak scatterers, whose limit is under 5 µΩ·cm, gave 0.8 to 2.3 times, and 34 that were run with spin 0.2 to 1.9. In semimetals and other hosts with few carriers, 46 gave 0.1 to 3.3 times. That leaves out the cases that we call unresolved and ten whose guests lay in another place, and no larger amount was compared. The functionals share these errors, so their spread is no bound on them.", "lab check": "This method narrowly passed its lab check on crystals. r²SCAN (or PBEsol, for three with moments) was off by a factor of 1.32 on average, where our limit for passing is 1.35, against the measured residual resistivities of 21 crystals with 2 to 26% of vacancies or solutes. It gave 0.6 to 1.3 times the measured value, but 3.5 times for one nitride whose perfect crystal is unstable. It put in the right order all ten pairs that differ only in amount, and whose measured values differ by over 20%. None had interstitials or exchanged atoms, and none was of NiAl, TiN, Ru, Mo, Rh or Ir.", "doubts": ["Spin–orbit coupling, which these values lack, raised the resistivity of a lone defect of their sort by 135% in our other runs.", "Some of these results are doubtful; see the notes after them."], "results": {"r²SCAN": {"the residual resistivity, in µΩ·cm": 71.1, "the same from each cell alone, µΩ·cm": [79.0, 51.8, 82.4], "the same from η of 0.2 to 0.6 eV, µΩ·cm": 76.5, "the same for the perfect crystal, which should give zero, µΩ·cm": 1.3, "states at the Fermi level, per eV and atom": 0.19, "the perfect crystal's states there": 0.14}, "PBEsol": {"the residual resistivity, in µΩ·cm": 63.3, "the same from each cell alone, µΩ·cm": [65.0, 52.4, 72.4], "the same from η of 0.2 to 0.6 eV, µΩ·cm": 67.9, "the same for the perfect crystal, which should give zero, µΩ·cm": 1.2, "states at the Fermi level, per eV and atom": 0.22, "the perfect crystal's states there": 0.16}, "LDA": {"the residual resistivity, in µΩ·cm": 61.5, "the same from each cell alone, µΩ·cm": [62.1, 52.0, 70.4], "the same from η of 0.2 to 0.6 eV, µΩ·cm": 66.1, "the same for the perfect crystal, which should give zero, µΩ·cm": 1.2, "states at the Fermi level, per eV and atom": 0.23, "the perfect crystal's states there": 0.16}}, "the methods' range, as % of their mean": 15, "the resistivity over the number of defects for each 100 of all the sites, µΩ·cm": {"r²SCAN": 12, "PBEsol": 10, "LDA": 10}, "each element's rough share of the states at the Fermi level within the atoms' spheres, in r²SCAN, %": {"Si": 30, "Os": 70}, "the relaxed cells, in PBEsol": {"density, g/cm³": 12.7, "the perfect crystal's density, g/cm³": 14.3, "swelling over the perfect crystal with as many sites, % by volume (unsure by 0.5 points or more)": 2.3, "the largest principal strain of any cell against the perfect crystal, at equal volumes, % (unsure by up to 2 points)": 0.8, "rms move of the atoms from their sites, Å": 0.27, "shortest and typical distance from an atom of the first element to the nearest of the second, Å": {"Os–Os": [2.84, 2.93], "Os–Si": [2.32, 2.48], "Si–Si": [2.21, 2.58]}}, "the first cell": {"vectors, Å": [[-0.06, -11.852, 5.932], [2.944, -5.895, -11.832], [14.848, 3.03, 2.949]], "atoms, Å": [["Si", 4.42, -10.29, -7.41], ["Si", 4.35, -16.27, -4.38], ["Si", 4.29, -13.25, -4.41], ["Si", 4.4, -13.35, -1.49], ["Si", 4.39, -10.35, -4.44], ["Si", 4.49, -10.43, -1.48], ["Si", 4.4, -10.51, 1.49], ["Si", 4.36, -10.37, 4.5], ["Si", 4.41, -7.33, -7.37], ["Si", 4.35, -7.41, -4.45], ["Si", 4.6, -7.51, -1.68], ["Si", 3.6, -8.14, 0.69], ["Si", 2.37, -9.42, -0.67], ["Si", 4.45, -7.29, 4.41], ["Si", 4.49, -4.34, -7.35], ["Si", 4.38, -4.44, -4.45], ["Si", 4.48, -4.31, -1.54], ["Si", 4.38, -4.45, 1.55], ["Si", 3.34, -6.06, -0.34], ["Si", 7.39, -10.26, -7.39], ["Si", 4.33, -13.3, 1.53], ["Si", 4.38, -1.48, -1.44], ["Si", 4.43, -1.46, 1.48], ["Si", 7.37, -16.31, -4.39], ["Si", 7.82, -12.87, -4.07], ["Si", 6.32, -14.28, -5.43], ["Si", 7.42, -13.28, -1.56], ["Si", 7.39, -10.31, -4.49], ["Si", 7.33, -10.34, -1.48], ["Si", 7.44, -10.31, 1.31], ["Si", 6.59, -9.55, 3.76], ["Si", 7.39, -7.37, -7.45], ["Si", 7.46, -7.46, -4.38], ["Si", 7.41, -7.39, -1.48], ["Si", 7.46, -7.28, 1.42], ["Si", 7.44, -7.29, 4.45], ["Si", 5.37, -8.23, 2.31], ["Si", 10.39, -13.3, -4.48], ["Si", 7.42, -4.31, -7.41], ["Si", 7.9, -4.09, -4.01], ["Si", 6.14, -5.82, -5.73], ["Si", 7.35, -4.48, -1.46], ["Si", 7.39, -4.41, 1.43], ["Si", 7.41, -4.4, 4.36], ["Si", 7.86, -12.84, 1.8], ["Si", 6.41, -2.7, -5.48], ["Si", 7.22, -1.5, -1.35], ["Si", 7.38, -1.44, 1.48], ["Si", 10.32, -7.33, -7.41], ["Si", 7.36, -10.32, 7.29], ["Si", 10.42, -13.37, -1.5], ["Si", 10.43, -10.24, -4.56], ["Si", 10.53, -10.16, -1.38], ["Si", 9.21, -11.52, -2.76], ["Si", 10.35, -10.33, 1.5], ["Si", 10.38, -10.28, 4.42], ["Si", 8.24, -11.22, 3.59], ["Si", 10.34, -7.37, -4.45], ["Si", 10.4, -7.35, -1.5], ["Si", 10.39, -7.36, 1.47], ["Si", 10.36, -7.32, 4.38], ["Si", 13.27, -13.24, -4.49], ["Si", 10.33, -4.4, -7.41], ["Si", 10.4, -4.39, -4.48], ["Si", 10.4, -4.45, -1.49], ["Si", 10.34, -4.38, 1.44], ["Si", 10.39, -4.39, 4.41], ["Si", 10.41, -13.16, 1.42], ["Si", 10.5, -1.25, -1.43], ["Si", 9.15, -2.64, -2.73], ["Si", 10.31, -1.44, 1.47], ["Si", 13.3, -7.33, -7.46], ["Si", 10.34, 1.51, 1.35], ["Si", 13.31, -13.2, -1.52], ["Si", 13.34, -10.28, -4.48], ["Si", 13.36, -10.29, -1.55], ["Si", 13.31, -10.31, 1.36], ["Si", 13.09, -10.41, 4.72], ["Si", 13.34, -7.32, -4.48], ["Si", 13.35, -7.32, -1.53], ["Si", 13.31, -7.27, 1.42], ["Si", 13.25, -7.24, 4.39], ["Si", 12.86, -7.95, 7.79], ["Si", 13.16, -4.53, -7.27], ["Si", 13.33, -4.36, -4.43], ["Si", 13.33, -4.38, -1.52], ["Si", 13.3, -4.36, 1.43], ["Si", 13.31, -4.33, 4.38], ["Si", 16.29, -10.21, -4.49], ["Si", 13.38, -1.41, -4.49], ["Si", 13.34, -1.4, -1.53], ["Si", 13.27, -1.43, 1.44], ["Si", 13.25, -1.42, 4.43], ["Si", 14.02, 0.92, 2.13], ["Si", 16.42, -4.33, -7.35], ["Si", 16.28, -13.22, -1.51], ["Si", 14.53, -3.26, -8.64], ["Si", 16.28, -10.26, -1.52], ["Si", 16.32, -10.36, 1.41], ["Si", 1.48, -13.36, 1.54], ["Si", 16.3, -7.3, -4.47], ["Si", 16.3, -7.31, -1.46], ["Si", 15.66, -8.0, 1.95], ["Si", 1.36, -10.35, 1.76], ["Si", 14.43, -9.21, 3.34], ["Si", 2.01, -9.72, 5.05], ["Si", 16.29, -4.36, -4.47], ["Si", 16.29, -4.37, -1.51], ["Si", 1.28, -7.35, -1.59], ["Si", 0.85, -8.02, 2.08], ["Si", 4.42, -13.18, -7.37], ["Si", 14.43, -6.46, 6.49], ["Si", 16.3, -1.38, -4.47], ["Si", 1.44, -4.42, -4.44], ["Si", 1.39, -4.41, -1.56], ["Si", 1.87, -5.27, 1.17], ["Si", 1.46, -1.34, -1.51], ["Si", 4.48, -7.3, -10.26], ["Si", 0.5, -3.44, 0.59], ["Os", -0.02, -5.91, 2.95], ["Os", 3.0, -5.87, -11.79], ["Os", 2.85, -14.71, -5.94], ["Os", 2.88, -14.79, -2.96], ["Os", 2.9, -11.76, -5.93], ["Os", 2.94, -11.84, -3.0], ["Os", 3.01, -11.88, -0.05], ["Os", 2.9, -11.9, 2.96], ["Os", 2.9, -8.82, -8.86], ["Os", 2.94, -8.85, -5.93], ["Os", 2.96, -8.87, -2.99], ["Os", 3.03, -8.8, 2.95], ["Os", 2.95, -5.85, -8.8], ["Os", 2.88, -5.91, -5.86], ["Os", 2.92, -5.91, -2.86], ["Os", 2.99, -5.77, 3.16], ["Os", 2.98, -2.98, -5.93], ["Os", 2.91, -2.97, -2.95], ["Os", 2.91, -2.94, 0.06], ["Os", 2.97, 0.01, 0.0], ["Os", 5.87, -14.78, -3.0], ["Os", 5.89, -11.82, -5.81], ["Os", 5.88, -11.84, -2.91], ["Os", 5.96, -12.01, 0.04], ["Os", 5.82, -11.89, 3.05], ["Os", 5.92, -8.75, -8.8], ["Os", 5.91, -8.77, -5.89], ["Os", 5.96, -8.91, -3.0], ["Os", 5.96, -8.87, -0.03], ["Os", 5.81, -8.83, 5.96], ["Os", 5.89, -5.83, -8.8], ["Os", 5.89, -5.95, -3.08], ["Os", 5.9, -5.86, -0.09], ["Os", 5.96, -5.89, 2.93], ["Os", 5.85, -2.98, -3.0], ["Os", 5.87, -2.95, 0.01], ["Os", 5.92, -2.94, 2.94], ["Os", 5.89, -0.02, 0.07], ["Os", 8.91, -14.81, -2.97], ["Os", 8.9, -11.73, -5.96], ["Os", 8.94, -11.78, -0.18], ["Os", 8.87, -8.81, -5.95], ["Os", 8.91, -8.99, -2.97], ["Os", 8.93, -8.82, -0.03], ["Os", 8.92, -8.85, 2.94], ["Os", 8.84, -8.8, 5.92], ["Os", 8.85, -5.87, -8.84], ["Os", 8.74, -5.86, -5.9], ["Os", 8.87, -6.05, -2.95], ["Os", 8.89, -5.9, -0.02], ["Os", 8.91, -5.87, 2.93], ["Os", 8.92, -2.87, -6.0], ["Os", 8.85, -2.94, -0.13], ["Os", 8.85, -2.92, 2.88], ["Os", 8.87, 0.03, -0.04], ["Os", 11.91, -14.76, -2.97], ["Os", 11.87, -11.74, -5.96], ["Os", 11.75, -11.77, -3.0], ["Os", 11.87, -11.78, -0.05], ["Os", 11.83, -11.77, 2.93], ["Os", 11.83, -8.79, -5.98], ["Os", 11.86, -8.81, -3.01], ["Os", 11.88, -8.79, -0.03], ["Os", 11.94, -8.82, 2.9], ["Os", 11.7, -8.74, 5.79], ["Os", 11.79, -5.86, -8.9], ["Os", 11.75, -5.88, -5.91], ["Os", 11.85, -5.87, -3.0], ["Os", 11.84, -5.86, -0.04], ["Os", 11.82, -5.84, 2.9], ["Os", 11.92, -5.81, 5.86], ["Os", 11.88, -2.89, -5.93], ["Os", 11.77, -2.89, -3.0], ["Os", 11.82, -2.9, -0.05], ["Os", 11.78, -2.9, 2.91], ["Os", 11.8, 0.02, 0.02], ["Os", 11.78, 0.13, 2.95], ["Os", 14.75, -11.75, -3.0], ["Os", 14.79, -11.78, -0.04], ["Os", 14.77, -11.7, 2.93], ["Os", 14.78, -8.77, -5.97], ["Os", 14.8, -8.78, -3.03], ["Os", 14.8, -8.81, -0.12], ["Os", 14.68, -8.85, 5.8], ["Os", 14.76, -5.84, -5.92], ["Os", 14.82, -5.83, -3.01], ["Os", 14.78, -5.81, -0.11], ["Os", 14.8, -5.79, 2.86], ["Os", 14.83, -2.89, -6.04], ["Os", 14.78, -2.85, -3.03], ["Os", 14.78, -2.88, -0.1], ["Os", 14.68, -2.79, 2.87], ["Os", 14.79, 0.05, -0.04]]}, "notes_on_the_results": {"doubts": ["In the relaxation up to 19 of a cell's atoms on sites moved by over 0.6 Å, so many of its defects may have changed their form, and the name says only how they began."]}, "run_times": ["relaxations with the learned potential PET-MAD, and not DFT, 4 runs (212 atoms): 20 to 221 s each on 4 vCPUs (AMD EPYC, Intel Xeon).", "PBEsol relaxation, in VASP, 7 runs (212 atoms): 717 to 4,567 s each on 32 vCPUs (AMD EPYC, Intel Xeon).", "r²SCAN single point with optical matrix elements, in VASP, 6 runs (212 atoms): 1,079 to 3,122 s each on 32 vCPUs (AMD EPYC, Intel Xeon).", "PBEsol single point with optical matrix elements, in VASP, 6 runs (212 atoms): 813 to 1,872 s each on 32 vCPUs (AMD EPYC).", "LDA single point with optical matrix elements, in VASP, 6 runs (212 atoms): 1,184 to 1,772 s each on 32 vCPUs (AMD EPYC, Intel Xeon)."]}